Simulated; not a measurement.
{"film": "organosilicate glass (SiCOH) with one methyl group to each Si", "gas": "O₂", "method": "Plane-wave PAW DFT in VASP 6.6.1, at Γ, in fixed periodic cells with one neutral molecule or atom of the gas. The learned potential PET-MAD-S 1.6, with D3, proposed the sites and paths, and chose the optimiser's steps. It knows no spin, so it was shown N₂ in place of O₂. The search can therefore miss places where O₂ takes an electron from the film or reacts with it. Any structure here was then relaxed on r²SCAN+rVV10's own forces, with a cutoff of 400 eV and VASP's standard PAW datasets for most non-metals. Those settings also gave the vibrations, and leave multiple bonds such as N₂'s about 1% too long. Energies are single points at those structures, with more accurate datasets and a cutoff of 600 eV, in r²SCAN+rVV10, rev-vdW-DF2, PBE0-D3(BJ) and r²SCAN. The last lacks long-range dispersion, and any of them may prefer another site or path than the first's. O₂ is held in its triplet. Energies have no zero-point or thermal term, unless they say so.", "cells": "The film is modelled by 5 periodic cells, with no surface, which were chosen from 12 for a low energy and a wide gap. Each was built from chosen groups, with no dangling bond, by Wooten, Winer and Weaire's bond switching on our own rough springs, at a chosen 1.3 g/cm³, so its chemistry is assumed, and a deposited film has more defects. The learned potential PET-MAD-S 1.6 then relaxed each, with or without a brief anneal, and kept whichever of 70 or more local disturbances lowered it, and r²SCAN+rVV10 relaxed it to zero stress. This case tried 5 of them, with their atoms relaxed again in VASP.", "check_against_measurements": "This case has no verdict of its own. r²SCAN+rVV10's medians, with zero-point energy, were compared with measurements by marks that were set beforehand. For He, Ne, H₂, O₂, Ar and N₂ in plain, melt-quenched amorphous SiO₂ they're 0.07 eV from silica glass's heats of solution on average, and five bind too strongly. That passes the mark of 0.1 eV, but is 64% of their mean size, so it shows little more than that they're small. SiO₂ of ordinary density that was built by bond switching does the same.", "known_errors": "These are in r²SCAN+rVV10, with percentages of the values' mean size. A case's cells scatter by 0.12 eV (33%) on average, as a standard deviation, so a median of five is itself rough. In cells of 22 films, nearly all of light elements, eight k-points, relaxing at the final settings, or single points in a second code (our DFT code) each moved the value by at most 0.006 eV (under 2%) on average, as did eight copies of the cell with one molecule, in the learned potential. A harder search from another seed found a site more than 0.05 eV lower in 1 of 30 cells, by 0.38 eV (57% of that one).", "film_alone": {"atoms_in_a_cell": {"Si": 22, "C": 22, "O": 33, "H": 66}, "density_g_per_cm3": 1.49, "median_gap_at_Γ_eV": {"r²SCAN+rVV10": 5.89, "rev-vdW-DF2": 5.12, "PBE0-D3(BJ)": 7.6, "r²SCAN": 6.04}}, "definitions": "A cell's energy of solution is that of moving one molecule or atom from the vacuum to the lowest site found in that cell, and is negative where it binds. The gas has to stay whole, with no new covalent bond, though it may bind to a metal's ion, and H₂O, NH₃, HF and H₂ to any cation. The potential relaxed it from dozens of starts in each cell, and r²SCAN+rVV10 from the lowest few of those. A real film also has rare sites that cells so small lack, which could hold the first of a gas more tightly. The gas's vibrations are harmonic, with the film held. One whose force constant is negative or under 0.05 eV/Å² is listed as soft, and is raised to that wherever it's used. The film's strain energy is that of its atoms as they stand, with the gas taken away, minus the relaxed film's. Two of the film's atoms count as bonded up to 0.33 Å beyond their covalent radii's sum, but not a metal to a metal, Si or Ge, nor two cations that only share an edge. A bond is listed as broken or made only if their distance also changes by more than 0.5 Å.", "cells_with_a_value": 5, "free_gas_in_r²SCAN+rVV10": {"bonds_Å": [1.224], "wavenumbers_per_cm": [1640]}, "median_energy_of_solution_eV": {"r²SCAN+rVV10": -0.23, "rev-vdW-DF2": -0.19, "PBE0-D3(BJ)": -0.16, "r²SCAN": -0.06}, "methods_with_dispersion_agree": {"on_the_sign": true, "spread_eV": 0.07, "as_a_percent_of_r²SCAN+rVV10's": 30}, "r²SCAN+rVV10's_median_with_the_gas's_zero-point_energy_eV": -0.21, "by_cell": {"cell 1": {"energy_above_the_free_gas_eV": {"r²SCAN+rVV10": -0.25, "rev-vdW-DF2": -0.21, "PBE0-D3(BJ)": -0.16, "r²SCAN": -0.06}, "r²SCAN+rVV10": {"zero-point_energy_above_the_free_gas's_eV": 0.02, "gas's_wavenumbers_per_cm": [50, 60, 70, 80, 90, 1640], "gas's_bonds_Å": [1.224], "nearest_contacts_Å": "O···H 2.53, O···H 2.57, O···H 2.59, O···H 2.60, O···H 2.72, O···H 2.95", "gas's_Bader_charge": -0.03, "gas's_share_of_its_free_spin": 0.99, "from_its_centre_to_the_untouched_film's_nearest_atom_Å": 2.71, "film's_largest_move_Å": "H 0.24", "film's_strain_energy_eV": 0.01, "film's_bonds_changed": "none", "gas's_atoms_from_its_centre_Å": "O 0.21 0.01 0.57; O -0.21 -0.01 -0.57", "film's_atoms_within_4_Å_of_that_centre": "H -1.31 1.66 1.87; H -2.74 0.55 -0.65; H -0.13 -1.89 2.21; H -1.66 -2.00 -1.34; O 2.47 -1.30 -1.37; O 2.63 1.30 -1.26; H -1.12 1.55 -2.61; H 0.56 2.12 -2.62; O 2.93 1.15 1.36; H -1.14 -3.23 -0.18; H 0.60 0.77 3.39; C -1.98 -2.90 -0.81; O 1.54 -3.26 0.08; O 1.66 3.21 0.25; Si 2.91 2.17 0.09; C -0.47 2.39 -2.89; Si 3.20 -0.01 -2.03; C 0.31 -2.81 2.59; O -3.21 -1.58 1.39; H 0.18 -2.77 -2.72; Si 2.21 -2.89 -1.35; C -1.97 2.34 2.43; C -3.79 0.84 -0.75"}}, "cell 2": {"energy_above_the_free_gas_eV": {"r²SCAN+rVV10": -0.21, "rev-vdW-DF2": -0.18, "PBE0-D3(BJ)": -0.12, "r²SCAN": -0.02}, "r²SCAN+rVV10": {"zero-point_energy_above_the_free_gas's_eV": 0.02, "gas's_wavenumbers_per_cm": [40, 50, 80, 90, 90, 1630], "gas's_bonds_Å": [1.225], "nearest_contacts_Å": "O···H 2.57, O···H 2.58, O···H 2.67, O···H 2.80, O···H 2.93, O···H 2.95", "gas's_Bader_charge": -0.02, "gas's_share_of_its_free_spin": 0.99, "from_its_centre_to_the_untouched_film's_nearest_atom_Å": 2.17, "film's_largest_move_Å": "H 0.61", "film's_strain_energy_eV": 0.04, "film's_bonds_changed": "none", "gas's_atoms_from_its_centre_Å": "O 0.53 0.09 -0.30; O -0.53 -0.09 0.30", "film's_atoms_within_4_Å_of_that_centre": "H -0.32 -1.47 -2.15; H 1.98 -1.26 1.36; H -0.87 2.68 -0.64; H 0.63 2.83 0.29; H -2.95 -1.15 -0.10; O 0.20 0.64 3.21; H 1.54 -2.72 -1.09; C 0.03 3.30 -0.49; H 3.18 -1.01 -0.88; C 2.30 -1.04 2.38; C -1.09 -1.72 -2.89; H 3.04 1.81 0.09; H -2.95 0.76 1.94; H 0.61 3.28 -1.42; Si 0.85 -0.83 3.49; H -2.35 -0.68 2.78; H 2.89 -0.12 2.34; H -1.37 -0.80 -3.40; O -0.28 -1.95 3.21; C -3.51 -1.42 -0.99; C -2.65 0.36 2.92"}}, "cell 3": {"energy_above_the_free_gas_eV": {"r²SCAN+rVV10": -0.26, "rev-vdW-DF2": -0.2, "PBE0-D3(BJ)": -0.16, "r²SCAN": -0.07}, "r²SCAN+rVV10": {"zero-point_energy_above_the_free_gas's_eV": 0.02, "gas's_wavenumbers_per_cm": [50, 60, 70, 80, 100, 1640], "gas's_bonds_Å": [1.224], "nearest_contacts_Å": "O···H 2.72, O···H 2.73, O···H 2.74, O···H 2.75, O···H 2.81, O···H 2.98", "gas's_Bader_charge": -0.03, "gas's_share_of_its_free_spin": 0.99, "from_its_centre_to_the_untouched_film's_nearest_atom_Å": 2.45, "film's_largest_move_Å": "H 0.28", "film's_strain_energy_eV": 0.02, "film's_bonds_changed": "none", "gas's_atoms_from_its_centre_Å": "O 0.05 0.61 -0.07; O -0.05 -0.61 0.07", "film's_atoms_within_4_Å_of_that_centre": "H 0.29 0.55 2.64; H 1.21 -0.63 -2.35; H -0.80 1.17 -2.62; O -2.72 0.85 1.28; H 1.44 1.11 -2.65; H 1.92 -0.15 2.60; H 3.21 -0.29 0.41; O -3.08 -0.29 -1.10; H -0.20 3.16 -1.01; H -0.20 -2.43 -2.29; C 1.31 0.67 3.01; H -0.94 -2.92 1.39; C 1.81 0.11 -2.89; H 1.65 -2.96 -0.69; O 2.31 2.48 1.02; Si -3.71 -0.08 0.39; C -1.80 1.51 -2.93; H 1.79 -2.61 2.09; H 2.84 0.05 -2.52; H -1.65 -3.08 -1.52; H -2.04 2.42 -2.37"}}, "cell 4": {"energy_above_the_free_gas_eV": {"r²SCAN+rVV10": -0.23, "rev-vdW-DF2": -0.19, "PBE0-D3(BJ)": -0.15, "r²SCAN": -0.06}, "r²SCAN+rVV10": {"zero-point_energy_above_the_free_gas's_eV": 0.02, "gas's_wavenumbers_per_cm": [40, 50, 60, 80, 90, 1630], "gas's_bonds_Å": [1.225], "nearest_contacts_Å": "O···H 2.75, O···H 2.80, O···H 2.83, O···H 2.95, O···H 3.05, O···O 3.07", "gas's_Bader_charge": -0.02, "gas's_share_of_its_free_spin": 0.99, "from_its_centre_to_the_untouched_film's_nearest_atom_Å": 2.47, "film's_largest_move_Å": "H 1.71", "film's_strain_energy_eV": 0.02, "film's_bonds_changed": "none", "gas's_atoms_from_its_centre_Å": "O -0.06 0.24 0.56; O 0.06 -0.24 -0.56", "film's_atoms_within_4_Å_of_that_centre": "H -0.79 2.41 -1.10; H 0.69 -2.82 0.29; H 2.03 -1.97 1.07; H 2.86 1.11 0.46; H -2.30 1.53 -1.42; H -1.51 -0.51 2.77; O -2.42 -2.09 0.29; H 2.87 -0.90 -1.17; C 1.76 -2.88 0.52; O 1.89 1.96 -2.06; C -1.77 2.48 -1.57; H 2.16 2.45 1.37; O -2.73 -1.05 -2.11; O 0.99 -0.06 -3.48; C 2.88 2.19 0.59; H 2.31 -2.89 -0.42; Si 2.34 0.68 -2.97; H -3.83 0.70 0.30; Si -3.52 -1.52 -0.76; C -2.43 -1.08 2.95; C 3.41 -0.46 -2.01"}}, "cell 5": {"energy_above_the_free_gas_eV": {"r²SCAN+rVV10": -0.22, "rev-vdW-DF2": -0.15, "PBE0-D3(BJ)": -0.16, "r²SCAN": -0.04}, "r²SCAN+rVV10": {"zero-point_energy_above_the_free_gas's_eV": 0.02, "gas's_wavenumbers_per_cm": [50, 50, 80, 90, 110, 1640], "gas's_bonds_Å": [1.223], "nearest_contacts_Å": "O···H 2.60, O···H 2.61, O···H 2.66, O···H 2.73, O···H 2.77, O···H 2.78", "gas's_Bader_charge": -0.02, "gas's_share_of_its_free_spin": 0.99, "from_its_centre_to_the_untouched_film's_nearest_atom_Å": 1.1, "film's_largest_move_Å": "H 3.23", "film's_strain_energy_eV": 0.03, "film's_bonds_changed": "none", "gas's_atoms_from_its_centre_Å": "O -0.46 0.40 0.07; O 0.46 -0.40 -0.07", "film's_atoms_within_4_Å_of_that_centre": "H 2.35 1.29 -0.69; H -2.26 -0.74 1.55; H 1.04 2.34 -1.23; H -0.63 1.88 2.27; O -0.97 -3.02 0.01; H 2.98 -0.88 0.89; O -0.48 0.34 -3.24; C 2.13 2.24 -1.19; H 2.04 -2.57 -0.76; O -2.76 0.03 -1.96; H -0.73 3.36 -0.09; O 1.07 -0.51 3.26; C -2.71 -1.70 1.82; H 1.10 -2.77 -2.26; C -0.14 2.05 3.23; Si -2.02 0.84 -3.15; C 1.50 -3.30 -1.38; Si -2.54 -2.90 0.43"}}}, "run_times": ["r²SCAN+rVV10 relaxation and vibrations of the free gas, in VASP (2 atoms): 442 s on 16 vCPUs (AMD EPYC).", "single points in r²SCAN+rVV10, then rev-vdW-DF2, then r²SCAN, then PBE0-D3(BJ), in VASP, 16 runs (2 to 145 atoms): 340 to 2,968 s each on 16 vCPUs (AMD EPYC, Intel Xeon).", "r²SCAN+rVV10 relaxation of the film alone, in VASP, 12 runs (143 atoms): 229 to 1,746 s each on 16 vCPUs (AMD EPYC, Intel Xeon).", "the search for sites and paths with the learned potential PET-MAD-S 1.6, 5 runs (145 atoms): 5,724 to 10,915 s each on 16 vCPUs (AMD EPYC, Intel Xeon).", "r²SCAN+rVV10 relaxation of the gas at a site, in VASP, 20 runs (145 atoms): 309 to 1,751 s each on 16 vCPUs (AMD EPYC, Intel Xeon).", "r²SCAN+rVV10 search for the saddle at a top, in VASP, 41 runs (145 atoms): 717 to 5,705 s each on 16 vCPUs (AMD EPYC, Intel Xeon).", "r²SCAN+rVV10 relaxations from both sides of the highest top, in VASP, 8 runs (145 atoms): 877 to 3,710 s each on 16 vCPUs (AMD EPYC, Intel Xeon).", "single points in r²SCAN+rVV10, in VASP, 10 runs (143 atoms): 231 to 379 s each on 16 vCPUs (AMD EPYC, Intel Xeon).", "r²SCAN+rVV10 vibrations of the gas in the held film, in VASP, 10 runs (145 atoms): 914 to 1,802 s each on 16 vCPUs (AMD EPYC, Intel Xeon)."]}